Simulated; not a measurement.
{"formula": "Mn2Sb", "space_group": "P4/nmm", "property": "magnetocrystalline anisotropy and orbital moments", "method": {"name": "r²SCAN with spin–orbit coupling, in the projected form, by second variation, summed by tetrahedra", "program": "dft", "known_error": "On 20 ferromagnetic metals in our tests, given their measured structures and orders, it had the measured easy direction for 16 and the anisotropy constant within a factor of two for 10, but another order can reverse its sign. r²SCAN has no unique form for spins that can tilt. On 60 random magnets with small cells, in the DFT code but with smearing, older PAW data and coarser k-meshes, the spin–orbit part in its multicollinear form, which we trust less, differed from the projected form's by a median of 21%, and had the other sign for 6. In the projected form, second variation came within 10% of self-consistent runs for 56 of the 58 of those that had both."}, "notes": ["These values belong to the calculated collinear order, which may well not be the real one, and another order would have others.", "The anisotropy is for 0 K, and includes the dipolar energy. We haven't tested the orbital moments against measurements.", "The remaining notes are on the crystal's structure and ground state.", "r²SCAN can give a metal moments that are too large, or that the real one lacks, and can choose the wrong order.", "r²SCAN's large moments on Mn made several metals' volumes over 5% too large in our tests."], "caution": "Some of these results are doubtful; see the notes after them.", "structure": {"origin_choice": 2, "cell": {"a": 4.169, "c": 6.505}, "sites": [["Mn", "2a", 0.75, 0.25, 0], ["Mn", "2c", 0.25, 0.25, 0.2885], ["Sb", "2c", 0.25, 0.25, 0.7204]], "relaxed_in": "r²SCAN", "starting_structure": "a measured one from the Crystallography Open Database"}, "values": {"anisotropy_constant_MJ_per_m3": 0.012, "anisotropy_energy_meV_per_magnetic_atom": 0.0021, "easy_axis": "c", "direction_is_clear_of_the_k_point_error": false, "spin_magnetisation_T": 0.18, "orbital_moments_μB": {"spins along c": {"Mn1": 0.035, "Mn2": 0.03}, "spins along a": {"Mn1": 0.029, "Mn2": 0.02}}}, "measured": ["The measured direction of the moments is in the basal plane, turning to c above about 240 K (quoted by Regnat et al., arXiv:1804.03223, 2018).", "A measured direction is that of the real order, which may not be the calculated one, and can change with temperature.", "Measured: magnetic anisotropy constant -0.05 MJ/m³ (tetragonal, 200 K, K1).", "Measured: saturation magnetisation 0.29 T (tetragonal Fe2As type, 298 K)."], "ground_state": {"method": "r²SCAN", "program": "dft", "energy_above_hull_meV_per_atom": 0, "magnetic_order": "ferrimagnetic", "kind_of_order_is_decided_in_this_method": false}, "notes_on_the_results": {"notes": ["In the calculated order, spins are opposed in all of the Mn1–Mn2 pairs at 2.80 Å and in none of the Mn1–Mn1 pairs at 2.95 Å. An element's sites are numbered as they come in the structure. The real crystal's pattern can be another.", "Spin–orbit coupling is added to the collinear state by second variation. In r²SCAN the spin moments within atomic spheres are Mn1 −3.54, Mn2 4.25, Sb 0.04 μB.", "The easy axis comes out as c. Spins at right angles to it, along a, cost 0.0021 meV per magnetic atom more, so K = 0.0116 MJ/m³, to within about 0.0245 from the k-points and how they are summed. K is too near its error, so which direction is easier isn't settled.", "In meV per magnetic atom, the energy along a less that along c is made of +0.096 from spin–orbit coupling in second variation with smearing, −0.003 from removing the smearing and −0.092 from the dipolar fields between the atoms (without a sample's shape). Half the change in each element's spin–orbit energy is Mn +0.049, Sb +0.046. That splits what two elements cause together equally between them, and would add up to the first part if second order were exact.", "Orbital moments are means over a site's atoms, projected on orthogonalised (Löwdin) atomic orbitals, in second variation, and positive where parallel to the atom's spin.", "The anisotropy field 2|K|/M would be 0.160 T and the hardness 0.66, but no field, magnetic hardness or energy product is given as a value, since K's sign isn't settled.", "The dipolar part is summed over the spin density of the run without spin–orbit coupling. It leaves out each atom's field on itself, taking an atom to be all the points that lie nearest to it. With touching spheres as the atoms, it would be −0.090 meV per magnetic atom, in place of −0.092.", "In its projected form, r²SCAN sees the spin density only along the direction that is being tested, so a tilt of the spins away from that direction has no exchange field.", "The finest k-mesh has 3,456 points. The directions' energies are summed on it by tetrahedra, which have no smearing but converge more slowly with the k-mesh. The density, the spin and orbital moments and the elements' shares have a Gaussian smearing of 0.1 eV. The PAW data and the cutoff, of 528 eV, are the defaults of the DFT code.", "The remaining notes are on the crystal's structure and ground state.", "Learned potentials relaxed some other structures of this formula and put them higher, and DFT didn't calculate them, so one may still be lower.", "The magnetic order is undecided, since the lowest states are too close to rank with confidence."]}, "run_times": {"this_property": ["r²SCAN single point (6 atoms, 432 k-points, spin-polarised): 16 s on 4 vCPUs (Intel Xeon).", "NumPy and SciPy, dipolar sum over the spin density: 3 s on 4 vCPUs (Intel Xeon).", "r²SCAN single point with force-theorem magnetic anisotropy, continued from the converged state (6 atoms, 432 k-points, 3,456-point k-mesh for the non-self-consistent bands, spin-polarised): 2.2 min on 4 vCPUs (Intel Xeon).", "Together these used 10 vCPU-minutes."]}}